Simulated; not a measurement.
{"material": "amorphous Zr₄₈Al₃₁Hf₂₁ oxynitride with 29% N", "nominal_atomic_percent": {"Al": 11.87, "Hf": 8.04, "N": 17.89, "O": 43.81, "Zr": 18.38}, "how_its_cells_were_made": "The learned potential PET-MAD-S 1.6 cooled 6 melts of about 100 atoms (starting temperature 3500 to 4300 K) at 78 to 94 K/ps, with its pressure corrected to DFT's, to 45% of their starting temperature, and then to 300 K in a few ps. VASP, in r²SCAN+rVV10 without spin, then relaxed each glass's atoms and volume at 0 K. Springs kept the hot anions from pairing. So fast a quench leaves more disorder than a real glass has, and the composition may really crystallise or unmix.", "cell": "Number 5 of 6. One cell's values scatter about the glass's.", "atoms_in_the_cell": {"Al": 12, "Hf": 8, "N": 18, "O": 45, "Zr": 19}, "structure": {"method": "A learned potential's quench, last relaxed in r²SCAN+rVV10 by our DFT code.", "cubic_cell_side_angstrom": 10.687, "positions_angstrom": {"Al": [[8.44, 2.54, 3.55], [5.86, 2.3, 6.34], [4.03, 10.05, 6.07], [9.8, 6.33, 6.33], [1.82, 8.61, 9.27], [7.72, 5.55, 4.12], [8.22, 3.53, 5.97], [8.45, 9.13, 5.62], [4.53, 10.54, 1.82], [5.52, 7.61, 5.77], [3.53, 8.44, 3.71], [7.18, 10.63, 7.74]], "Hf": [[2.59, 2.33, 7.33], [5.13, 4.99, 7.23], [10.14, 2.13, 0.66], [6.02, 2.51, 1.55], [9.43, 10.07, 2.94], [10.52, 0.04, 9.1], [10.65, 3.95, 8.31], [7.4, 10.25, 0.08]], "N": [[10.02, 10.11, 5.15], [3.41, 4.2, 3.8], [1.01, 1.26, 10.45], [0.01, 0.95, 2.36], [7.57, 1.83, 5.28], [8.87, 0.97, 10.22], [5.13, 1.2, 2.96], [6.19, 1.34, 10.59], [4.46, 3.72, 1.03], [8.83, 6.45, 2.92], [7.21, 3.8, 0.44], [6.34, 9.66, 9.07], [3.54, 0.53, 0.44], [8.53, 9.01, 1.37], [0.61, 6.93, 5.5], [4.13, 3.29, 6.4], [7.78, 9.21, 3.92], [0.97, 9.43, 7.89]], "O": [[3.55, 6.14, 0.77], [9.69, 5.71, 7.98], [5.0, 9.1, 4.68], [1.22, 7.01, 9.67], [1.87, 1.92, 5.16], [8.94, 0.21, 7.63], [0.29, 8.71, 2.5], [6.58, 4.01, 6.23], [4.82, 7.58, 2.76], [9.55, 3.39, 2.28], [4.28, 5.91, 8.88], [6.35, 1.52, 7.88], [3.63, 2.31, 9.1], [3.15, 9.64, 2.48], [0.51, 1.74, 7.76], [8.98, 3.01, 7.47], [2.58, 6.84, 3.6], [3.4, 0.43, 7.42], [4.16, 6.27, 5.87], [9.14, 8.8, 9.44], [8.95, 6.38, 10.48], [0.79, 4.81, 3.9], [6.24, 4.18, 8.8], [5.99, 9.59, 1.52], [9.85, 2.7, 4.71], [8.9, 7.81, 6.68], [7.92, 1.07, 2.68], [9.6, 3.69, 10.06], [0.82, 9.38, 10.6], [6.38, 5.92, 1.69], [6.53, 6.75, 4.51], [7.33, 3.96, 3.36], [1.27, 3.64, 1.3], [6.53, 6.99, 9.91], [6.36, 6.85, 7.29], [2.47, 1.76, 2.53], [4.94, 0.91, 5.53], [4.55, 8.63, 7.0], [1.68, 4.01, 9.45], [8.82, 5.14, 5.46], [6.96, 9.81, 6.24], [0.33, 6.18, 1.36], [2.62, 9.39, 5.12], [1.38, 4.21, 6.8], [3.51, 9.0, 9.51]], "Zr": [[4.51, 0.43, 9.33], [8.6, 5.03, 1.33], [2.77, 2.51, 0.3], [2.39, 5.3, 5.27], [6.54, 0.22, 4.26], [4.3, 5.65, 2.58], [6.89, 7.91, 2.53], [0.25, 6.68, 3.38], [10.07, 7.95, 0.54], [3.69, 2.22, 4.19], [9.93, 1.25, 6.16], [8.19, 7.17, 8.71], [1.61, 10.6, 1.47], [7.56, 2.64, 9.45], [5.04, 7.91, 8.8], [1.79, 5.51, 0.12], [0.86, 2.87, 3.28], [5.55, 5.14, 10.5], [0.89, 8.94, 5.98]]}}, "density": {"method": "The volume that VASP's r²SCAN+rVV10 gave after the learned potential's quench.", "known_error": "It was 4% from the measured density (root mean square) in 45 oxide glasses and dense films.", "g_per_cm3": 6.06}, "thermal_conductivity": {"method": "Calculated by the harmonic theory of Allen and Feldman, in r²SCAN+rVV10 without spin, by our plane-wave PAW DFT code. That relaxed the cell's atoms again at its volume, to 0.003 eV/Å, and found its force constants by perturbation theory, at 500 eV and Γ. They were interpolated to 4×4×4 wavevectors, with the long-ranged forces of the Born charges. A mode's diffusivity sums its couplings to the others by the heat flux, and we gave that sum's delta function a Gaussian's standard deviation of 1.2 meV, which is four spacings of the lower half of the modes. The modes have Bose–Einstein statistics, and the structure is frozen at every temperature. Anharmonicity, the long free paths of sound waves, any electrons' heat and a film's interfaces are left out.", "known_error": "It usually reads low, and it failed its check on films. For about 55 bulk oxide glasses at room temperature, it gave a median 0.8 of the measured value, and 0.65 to 1.1 for eight in ten. About a quarter of those were measured as diffusivities, which we multiplied by our own heat capacities. For 19 oxide and nitride films the median was 0.8 too, but that range was 0.5 to 1.6, and it predicted the changes between one laboratory's films no better than assuming none. In–Zn and In–Ga–Zn oxides read 0.45 to 0.75, and no oxide of Hf or Zr could be checked. Other temperatures are nearly unchecked, and the cold values can be much lower still, as Si₃N₄'s was at 100 K.", "at_300_k_w_per_m_k": 0.959, "along_x_y_and_z_at_300_k_w_per_m_k": [0.921, 1.03, 0.928], "by_temperature_w_per_m_k": {"100 K": 0.435, "150 K": 0.627, "200 K": 0.774, "250 K": 0.881, "300 K": 0.959, "400 K": 1.06, "500 K": 1.11, "600 K": 1.15}}, "dielectric_response": {"method": "Perturbation theory in r²SCAN+rVV10 by our DFT code, on a shifted 2×2×2 mesh, with the ions' part from the harmonic modes at Γ. One soft mode can dominate that part in a cell.", "known_error": "These weren't themselves checked against measurements. In 356 oxide cells both constants were a median 2% above those of a method in VASP, whose static constant erred by about 25% against measured oxides. That one was 1.6 to 1.8 times too high for five of nine films with much La or Zr, and only 0.4 to 0.6 of the four highest measured constants, those of Nb₂O₅, SrTa₂O₆, LaLuO₃ and a bismuth borate.", "electronic_dielectric_constant": 5.11, "static_dielectric_constant": 23.4, "mean_born_charges_e": {"Al": 3.01, "Hf": 4.82, "N": -3.14, "O": -2.49, "Zr": 4.93}}, "run_times": ["r²SCAN+rVV10 relaxation, perturbation theory with a field and Allen–Feldman sums in our DFT code (102 atoms): 568 s on 16 vCPUs (AMD EPYC)."]}